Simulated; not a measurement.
{"material": "CuZn(110) on WSi₂(101) (molybdenum disilicide structure)", "family": "metal films on silicides and a germanide", "design": {"metal": "CuZn(110)", "substrate": "WSi2(101)"}, "interface": "CuZn(110) on WSi₂(101) (molybdenum disilicide structure)", "metal_structure": "caesium chloride", "model": "A clean film on a clean face, at 0 K. It is strained to a common cell with at least six of its atoms to a layer, and never to a smaller one or a multiple of that, even where the two lattices match, so it usually meets the face at many different sites. The work of adhesion is the work to part them, or twice the metal's surface energy if that is less. The contact angle follows from it by the Young–Dupré equation.", "method": "r²SCAN+rVV10 with PAW at 450 eV, in the DFT code. The learned potential PET-MAD searched for the face's reconstruction and the film's placing, and DFT relaxed the lowest that it found, with the ceramic's lower half held and the film's outer layers rigid. There is no dipole correction. Each material's crystal and surface energy, and an insulator's band edges, were calculated once beforehand, and aren't among this design's timed runs.", "check_against_measurements": {"summary": "No measurement of wetting was found for these crystals, so the values are unchecked. On insulating oxides and halides, the same method's changes were 0.73 J/m² off, against 0.84 for predicting none.", "properties": {}}, "warnings": ["The film is perfectly ordered, and none of its elements is let gather at a face. Its contact angle is only formal."], "work_of_adhesion_J_per_m2": 2.88, "work_to_part_J_per_m2": 2.88, "work_to_part_before_sides_relax_J_per_m2": 3.07, "work_to_part_by_PET_MAD_J_per_m2": 2.46, "given_back_as_sides_relax_J_per_m2": {"film": 0.1, "ceramic": 0.09}, "contact_angle_degrees": 38, "metal_surface_energy_J_per_m2": 1.61, "ceramic_surface_energy_mean_of_both_faces_J_per_m2": 2.57, "first_layer_above_highest_ceramic_atom_angstrom": 1.82, "first_layer_to_nearest_ceramic_atom": {"Cu–Si": {"least_angstrom": 2.26, "mean_angstrom": 2.31, "film_atoms": 8, "film_atoms_near_the_least": 8, "near_means_within_angstrom": 0.35}, "Cu–W": {"least_angstrom": 2.94, "mean_angstrom": 3.11, "film_atoms": 8, "film_atoms_near_the_least": 6, "near_means_within_angstrom": 0.35}, "Zn–Si": {"least_angstrom": 2.39, "mean_angstrom": 2.53, "film_atoms": 8, "film_atoms_near_the_least": 7, "near_means_within_angstrom": 0.35}, "Zn–W": {"least_angstrom": 2.93, "mean_angstrom": 2.95, "film_atoms": 8, "film_atoms_near_the_least": 8, "near_means_within_angstrom": 0.35}}, "in_the_top_angstrom_of_a_cell_of_the_bare_face": "1 Si and 1 W", "area_angstrom2": 94.6, "film_principal_strains": [0.0254, -0.0349], "angle_as_laid_between_film_shortest_in_plane_bond_and_face_shortest_repeat_degrees": 56.4, "k_mesh": [3, 2, 1], "crystals": ["WSi₂ is indexed in I4/mmm, with a = 3.205 Å, c = 7.796 Å, as DFT relaxed it. It started from the Crystallography Open Database's entry 1532195, which PET-MAD relaxed first.", "CuZn is indexed in Pm-3m, with a = 2.906 Å, as DFT relaxed it. It started from the Crystallography Open Database's entry 9008814, which PET-MAD relaxed first."], "structure_relaxed_by_PET_MAD": {"cell_angstrom": [[-7.878, 2.996, 0.0], [-0.049, -11.984, 0.0], [0.0, 0.0, 26.778]], "elements": ["Si", "Si", "Si", "Si", "Si", "Si", "Si", "W", "W", "W", "W", "W", "W", "W", "Si", "Si", "Si", "Si", "Si", "Si", "Si", "Si", "Si", "Si", "Si", "Si", "Si", "Si", "W", "W", "W", "W", "W", "W", "W", "Si", "Si", "Si", "Si", "Si", "Si", "Si", "Si", "Si", "Si", "Si", "Si", "Si", "Si", "W", "W", "W", "W", "W", "W", "W", "Si", "Si", "Si", "Si", "Si", "Si", "Si", "Zn", "Zn", "Zn", "Zn", "Zn", "Zn", "Zn", "Zn", "Cu", "Cu", "Cu", "Cu", "Cu", "Cu", "Cu", "Cu", "Zn", "Zn", "Zn", "Zn", "Zn", "Zn", "Zn", "Zn", "Cu", "Cu", "Cu", "Cu", "Cu", "Cu", "Cu", "Cu", "Zn", "Zn", "Zn", "Zn", "Zn", "Zn", "Zn", "Zn", "Cu", "Cu", "Cu", "Cu", "Cu", "Cu", "Cu", "Cu", "Zn", "Zn", "Zn", "Zn", "Zn", "Zn", "Zn", "Zn", "Cu", "Cu", "Cu", "Cu", "Cu", "Cu", "Cu", "Cu"], "positions_angstrom": [[-6.684, -7.746, 5.5], [-5.544, -4.75, 5.5], [-2.175, -7.746, 5.5], [-4.405, -1.754, 5.5], [-1.035, -4.75, 5.5], [-3.314, -10.742, 5.5], [-7.774, 1.242, 5.5], [-4.464, -6.877, 6.45], [-3.324, -3.881, 6.45], [-7.833, -3.881, 6.45], [-2.185, -0.885, 6.45], [-6.694, -0.885, 6.45], [-1.094, -9.873, 6.45], [-5.554, 2.111, 6.45], [-6.75, -6.007, 7.328], [-5.611, -3.011, 7.328], [-2.241, -6.007, 7.328], [-4.471, -0.015, 7.328], [-1.102, -3.011, 7.328], [-3.381, -9.003, 7.328], [-7.841, 2.981, 7.328], [-5.631, -8.147, 8.339], [-4.492, -5.151, 8.339], [-1.122, -8.147, 8.339], [-3.353, -2.155, 8.339], [-7.862, -2.155, 8.339], [-2.213, 0.842, 8.339], [-6.722, 0.842, 8.339], [-3.37, -7.292, 9.342], [-2.23, -4.296, 9.342], [-6.739, -4.296, 9.342], [-1.091, -1.3, 9.342], [-5.6, -1.3, 9.342], [-7.878, -7.292, 9.342], [-4.46, 1.696, 9.342], [-5.629, -6.427, 10.339], [-4.488, -3.425, 10.345], [-1.121, -6.437, 10.336], [-3.349, -0.436, 10.338], [-7.865, -0.45, 10.344], [-2.256, -9.43, 10.329], [-6.724, 2.549, 10.34], [-4.492, -8.581, 11.285], [-3.347, -5.568, 11.297], [-7.856, -5.591, 11.312], [-2.205, -2.573, 11.314], [-6.724, -2.602, 11.315], [-1.065, 0.411, 11.312], [-5.59, 0.392, 11.3], [-6.748, -7.722, 12.269], [-5.609, -4.717, 12.273], [-2.259, -7.726, 12.269], [-4.476, -1.701, 12.288], [-1.124, -4.742, 12.287], [-3.341, 1.286, 12.272], [-7.846, 1.258, 12.274], [-4.514, -6.843, 13.061], [-3.376, -3.799, 13.126], [-0.056, -6.896, 13.169], [-2.244, -0.797, 13.168], [-6.791, -0.913, 13.138], [-1.177, -9.835, 13.172], [-5.617, 2.116, 13.065], [-7.608, -7.362, 15.021], [-11.494, -5.892, 14.638], [-8.601, -9.993, 15.004], [-12.527, -8.572, 14.733], [-9.568, -12.59, 14.916], [-5.644, -14.133, 14.936], [-10.523, -15.175, 14.705], [-6.653, -16.717, 15.009], [-9.094, -5.228, 14.993], [-5.196, -6.812, 15.227], [-10.144, -7.99, 14.998], [-6.168, -9.363, 15.224], [-11.163, -10.671, 15.092], [-7.145, -11.913, 15.193], [-12.162, -13.252, 15.2], [-8.109, -14.508, 15.068], [-9.458, -6.658, 17.089], [-5.489, -8.166, 17.233], [-10.448, -9.281, 17.126], [-6.488, -10.768, 17.223], [-11.442, -11.914, 17.187], [-7.498, -13.398, 17.18], [-12.432, -14.548, 17.227], [-8.504, -16.021, 17.116], [-6.984, -6.094, 17.102], [-10.921, -4.616, 16.904], [-7.983, -8.723, 17.102], [-11.907, -7.207, 16.915], [-8.986, -11.367, 17.082], [-5.017, -12.798, 17.022], [-9.986, -14.009, 17.008], [-6.026, -15.441, 17.087], [-7.39, -7.444, 19.223], [-11.33, -5.946, 19.223], [-8.387, -10.066, 19.223], [-12.326, -8.568, 19.223], [-9.384, -12.687, 19.223], [-5.445, -14.186, 19.223], [-10.381, -15.309, 19.223], [-6.442, -16.807, 19.223], [-8.861, -5.384, 19.223], [-4.922, -6.882, 19.223], [-9.858, -8.006, 19.223], [-5.919, -9.504, 19.223], [-10.855, -10.628, 19.223], [-6.916, -12.126, 19.223], [-11.852, -13.249, 19.223], [-7.913, -14.747, 19.223], [-9.36, -6.695, 21.278], [-5.421, -8.193, 21.278], [-10.357, -9.317, 21.278], [-6.418, -10.815, 21.278], [-11.354, -11.938, 21.278], [-7.415, -13.436, 21.278], [-12.351, -14.56, 21.278], [-8.412, -16.058, 21.278], [-6.892, -6.133, 21.278], [-10.831, -4.635, 21.278], [-7.889, -8.755, 21.278], [-11.828, -7.257, 21.278], [-8.886, -11.377, 21.278], [-4.947, -12.875, 21.278], [-9.883, -13.998, 21.278], [-5.944, -15.496, 21.278]]}, "structure_relaxed_by_DFT": {"cell_angstrom": [[-7.878, 2.996, 0.0], [-0.049, -11.984, 0.0], [0.0, 0.0, 26.778]], "elements": ["Si", "Si", "Si", "Si", "Si", "Si", "Si", "W", "W", "W", "W", "W", "W", "W", "Si", "Si", "Si", "Si", "Si", "Si", "Si", "Si", "Si", "Si", "Si", "Si", "Si", "Si", "W", "W", "W", "W", "W", "W", "W", "Si", "Si", "Si", "Si", "Si", "Si", "Si", "Si", "Si", "Si", "Si", "Si", "Si", "Si", "W", "W", "W", "W", "W", "W", "W", "Si", "Si", "Si", "Si", "Si", "Si", "Si", "Zn", "Zn", "Zn", "Zn", "Zn", "Zn", "Zn", "Zn", "Cu", "Cu", "Cu", "Cu", "Cu", "Cu", "Cu", "Cu", "Zn", "Zn", "Zn", "Zn", "Zn", "Zn", "Zn", "Zn", "Cu", "Cu", "Cu", "Cu", "Cu", "Cu", "Cu", "Cu", "Zn", "Zn", "Zn", "Zn", "Zn", "Zn", "Zn", "Zn", "Cu", "Cu", "Cu", "Cu", "Cu", "Cu", "Cu", "Cu", "Zn", "Zn", "Zn", "Zn", "Zn", "Zn", "Zn", "Zn", "Cu", "Cu", "Cu", "Cu", "Cu", "Cu", "Cu", "Cu"], "positions_angstrom": [[-6.684, -7.746, 5.5], [-5.544, -4.75, 5.5], [-2.175, -7.746, 5.5], [-4.405, -1.754, 5.5], [-1.035, -4.75, 5.5], [-3.314, -10.742, 5.5], [-7.774, 1.242, 5.5], [-4.464, -6.877, 6.45], [-3.324, -3.881, 6.45], [-7.833, -3.881, 6.45], [-2.185, -0.885, 6.45], [-6.694, -0.885, 6.45], [-1.094, -9.873, 6.45], [-5.554, 2.111, 6.45], [-6.75, -6.007, 7.328], [-5.611, -3.011, 7.328], [-2.241, -6.007, 7.328], [-4.471, -0.015, 7.328], [-1.102, -3.011, 7.328], [-3.381, -9.003, 7.328], [-7.841, 2.981, 7.328], [-5.631, -8.147, 8.339], [-4.492, -5.151, 8.339], [-1.122, -8.147, 8.339], [-3.353, -2.155, 8.339], [-7.862, -2.155, 8.339], [-2.213, 0.842, 8.339], [-6.722, 0.842, 8.339], [-3.37, -7.292, 9.342], [-2.23, -4.296, 9.342], [-6.739, -4.296, 9.342], [-1.091, -1.3, 9.342], [-5.6, -1.3, 9.342], [-7.878, -7.292, 9.342], [-4.46, 1.696, 9.342], [-5.627, -6.429, 10.336], [-4.487, -3.427, 10.336], [-1.122, -6.437, 10.33], [-3.349, -0.436, 10.33], [-7.864, -0.45, 10.338], [-2.259, -9.43, 10.324], [-6.722, 2.55, 10.337], [-4.506, -8.577, 11.285], [-3.355, -5.551, 11.295], [-7.861, -5.591, 11.316], [-2.21, -2.563, 11.314], [-6.734, -2.607, 11.315], [-1.068, 0.417, 11.317], [-5.605, 0.384, 11.3], [-6.764, -7.714, 12.277], [-5.631, -4.712, 12.265], [-2.292, -7.711, 12.257], [-4.503, -1.7, 12.261], [-1.15, -4.726, 12.265], [-3.375, 1.295, 12.258], [-7.867, 1.27, 12.267], [-4.527, -6.824, 13.016], [-3.402, -3.778, 13.105], [-0.088, -6.882, 13.15], [-2.281, -0.788, 13.148], [-6.822, -0.913, 13.118], [-1.21, -9.824, 13.154], [-5.641, 2.111, 13.027], [-7.71, -7.329, 15.044], [-11.548, -5.87, 14.671], [-8.687, -9.98, 15.018], [-12.544, -8.53, 14.776], [-9.624, -12.598, 14.928], [-5.686, -14.087, 14.953], [-10.565, -15.188, 14.742], [-6.731, -16.673, 15.027], [-9.127, -5.227, 14.963], [-5.311, -6.802, 15.132], [-10.166, -7.965, 14.968], [-6.252, -9.302, 15.138], [-11.204, -10.687, 15.028], [-7.171, -11.849, 15.116], [-12.232, -13.278, 15.126], [-8.131, -14.475, 15.009], [-9.468, -6.656, 17.044], [-5.507, -8.158, 17.167], [-10.458, -9.288, 17.056], [-6.497, -10.755, 17.155], [-11.454, -11.922, 17.11], [-7.501, -13.387, 17.106], [-12.452, -14.555, 17.156], [-8.511, -16.013, 17.054], [-6.995, -6.086, 17.076], [-10.94, -4.618, 16.885], [-7.996, -8.727, 17.075], [-11.916, -7.194, 16.903], [-8.996, -11.377, 17.052], [-5.021, -12.784, 17.0], [-10.004, -14.017, 16.983], [-6.03, -15.431, 17.061], [-7.381, -7.449, 19.152], [-11.32, -5.951, 19.152], [-8.378, -10.07, 19.152], [-12.317, -8.572, 19.152], [-9.374, -12.692, 19.152], [-5.435, -14.19, 19.152], [-10.372, -15.314, 19.152], [-6.432, -16.812, 19.152], [-8.852, -5.389, 19.152], [-4.912, -6.887, 19.152], [-9.849, -8.011, 19.152], [-5.909, -9.509, 19.152], [-10.846, -10.632, 19.152], [-6.906, -12.13, 19.152], [-11.842, -13.254, 19.152], [-7.903, -14.752, 19.152], [-9.35, -6.7, 21.207], [-5.411, -8.198, 21.207], [-10.347, -9.322, 21.207], [-6.408, -10.82, 21.207], [-11.344, -11.943, 21.207], [-7.405, -13.441, 21.207], [-12.341, -14.565, 21.207], [-8.402, -16.063, 21.207], [-6.882, -6.138, 21.207], [-10.821, -4.64, 21.207], [-7.879, -8.76, 21.207], [-11.818, -7.262, 21.207], [-8.876, -11.381, 21.207], [-4.937, -12.879, 21.207], [-9.873, -14.003, 21.207], [-5.934, -15.501, 21.207]]}, "run_times": ["search of a film's placings with PET-MAD (127 atoms): 131 s on 16 vCPUs (AMD EPYC).", "r²SCAN+rVV10 relaxation of a slab, 5 runs (63 to 127 atoms): 35 to 484 s each on 16 vCPUs (AMD EPYC, Intel Xeon)."]}